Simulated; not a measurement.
{"formula": "BaPd9Ge2", "space_group": "I4_1/amd", "property": "optical response and colour of a metal", "method": {"name": "r²SCAN", "program": "dft", "known_error": "In our tests on 21 metals, its reflectance near 633 nm missed the measured one by 4 percentage points in the median, but by 19 to 28 in copper, TiN and AuAl₂, and in an earlier test by 38 in VN."}, "notes": ["The spectrum is that of independent particles, without local fields or spin–orbit coupling. The free electrons' damping isn't calculated, but taken as 0.1 eV. The transitions between bands are smeared by 0.1 eV, and their lifetimes, which would smooth peaks and dips, are left out.", "A reflectance is a flat surface's at normal incidence, and the colour is that of its mirror reflection in daylight. They and ε are means over polarisations. The film is free-standing and has that mean ε, and the sunlight is AM1.5G. The sphere is far smaller than the wavelength, and a value for a range is a mean over photon energy.", "The lowest plasmon is taken as the first energy at which ε₁ rises through zero with an ε₂ under 2, or under 5 if that zero is sharp."], "structure": {"origin_choice": 2, "cell": {"a": 10.977, "c": 6.796}, "sites": [["Ba", "4a", 0, 0.75, 0.125], ["Pd", "4b", 0, 0.25, 0.375], ["Pd", "32i", 0.1234, 0.0491, 0.1892], ["Ge", "8d", 0, 0, 0.5]], "relaxed_in": "r²SCAN", "starting_structure": "a guess, made by putting other elements into another crystal's structure, and relaxing or resizing it with learned potentials"}, "values": {"unscreened_plasma_energy_of_free_electrons_eV": 2.86, "least_unscreened_plasma_energy_over_polarisations_eV": 2.8, "polarisation_of_plasmon_and_onset": "none, as they are those of the mean ε", "lowest_plasmon_eV": null, "interband_onset_eV": null, "reflectance_percent": {"450 nm": 58, "550 nm": 59, "633 nm": 60, "650 nm": 60}, "permittivity_at_633_nm": {"ε1": -5.3, "ε2": 23}, "interband_ε2": {"0.5 eV": 79, "0.75 eV": 53, "1 eV": 36, "1.25 eV": 27, "1.5 eV": 31, "2 eV": 22, "3 eV": 12, "5 eV": 4.3}, "plasmonic_quality_−ε1/ε2_at_633_nm": 0.23, "colour_CIELAB": {"L*": 81, "a*": 1, "b*": 1, "C*": 2}, "sunlight_absorbed_by_an_opaque_piece_percent": 38, "daylight_through_a_10_nm_film_percent": 22, "width_of_hyperbolic_range_eV": 0.0, "absorption_of_a_small_sphere_in_water_um2_per_um3": {"400 to 700 nm": 16, "700 to 1350 nm": 4.8}, "mean_interband_ε2_from_800_to_2500_nm": 41}, "ground_state": {"method": "r²SCAN", "program": "dft", "energy_above_hull_meV_per_atom": 0, "magnetic_order": "none"}, "notes_on_the_results": {"notes": ["The free electrons' plasma energy is 2.86 eV (2.8 across c and 3.0 along c). The mean ε₁ first rises through zero at 1.29 eV, but with an ε₂ of 28 that is too damped to count as a plasmon. The mean ε has no plasmon up to 24 eV.", "The mean ε₂ of the transitions between bands is already over 1 at 0.3 eV, the lowest energy that is looked at, so no onset is given.", "The absorption of a small sphere of it in water has no strong, clear peak between 0.5 and 5 eV, but rises to 96 μm² per μm³ by 5 eV. The sphere's plasmon needs ε₁ near −3.5 and a small ε₂.", "From 6.46 eV to 7.04 eV, ε₁ is negative for one polarisation and positive for another, and that is the widest of several such stretches. But to count as hyperbolic it has to be larger in size than ε₂ in both, and no such range is 0.05 eV wide. Within that stretch it comes nearest at 6.88 eV, where ε is −0.12 + 3.4i across c and 0.30 + 3.4i along c."]}, "run_times": {"this_property": ["r²SCAN single point with independent-particle optics (24 atoms, 160 k-points, 80-point k-mesh for the optics, 423 bands, k·p interpolation between the k-points): 3.1 min on 16 vCPUs (Intel Xeon)."]}}